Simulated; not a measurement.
{"film": "amorphous InGaZnO₄ (cooled at 3 K/ps)", "defect": "an oxygen vacancy", "series": "Oxygen vacancies in amorphous InGaZnO₄ (cooled at 3 K/ps), from site to site", "method": "Plane-wave PAW DFT in our DFT code, at the one k-point (¼, ¼, ¼) and at the film's own fixed lattice. r²SCAN found the structures, with the middle of a smooth cutoff at 330 eV in the searches and then at 540 eV. HSE06, DD-PBE0 and HISS are single points at those structures, at 510 eV. DD-PBE0 has 1/ε∞ = 0.275 of exact exchange, by the film's calculated ε∞, and HISS is a double range-separated hybrid. An even number of electrons was relaxed without spin, and then tested for a lower magnetic state in r²SCAN, but in the hybrids only at saddles with a narrow gap. \"HSE06, relaxed\" is no single point, but has each structure converged again in HSE06. At each charge DFT relaxed starting structures about the site, and for a full shell that stayed there a learned potential proposed more. The lowest form at the site was taken, which needn't be the lowest in the cell. Where hops were searched, it then settled, step by step, into any lower minimum that it reaches with its electrons kept, either over less than 0.2 eV or, if that minimum is no hop away, by a way no higher than its lowest hop. Values are for the settled form unless they say otherwise. A vacancy lies at that O site of the perfect film which is left over when all O are matched to those by the least movement, so it can move while trapped electrons stay on some of the same metals. An ionised one often settles at another site, and its main level then includes that move. Annealing, which wasn't done, would let an ionised one find lower sites and the glass close up further about it, and so raise its levels. A formation energy has the Fermi level at the conduction edge, counts O from ½O₂ and H from ½H₂ at rest, and has Kumagai and Oba's correction for a charge's images. A level (q/q′) is the Fermi level at which those charges tie. Levels are counted from the same method's conduction edge in the perfect cell, with its atoms at rest, so a negative one is in the gap and a positive one in the band. That edge is at Γ, from a 2×2×2 mesh. Electrons that spread over more than a quarter of the atoms are the band's, and give no value. Atoms' shares and charges, lengths and harmonic wavenumbers are r²SCAN's. A free energy adds the ideal gas and three modes for each atom that comes or goes, and no other change in the film's vibrations or edges. To see whether the glass itself had relaxed, each full shell's form was undone, with any missing O put back in the best of up to 25 holes. A form one hop away wasn't, and may include such a gain. It's the end of one of the lowest few hops, and others may end lower. In, Ga and Zn count as bonded to O within 2.65, 2.35 and 2.5 Å, and to H within 2.45, 2.2 and 2.25. A bond to O is broken or made if it passes that by 0.15 Å on both sides. Coordinates are in Å from the O, the vacant site, the H or the middle of two H.", "film's_making": "The film is modelled by 8 cubic, periodic and stoichiometric cells of 168 atoms, with no surface and no hydrogen of their own. A learned potential cooled each from a melt, at 3 K/ps from 1,900 to 700 K, at no pressure. r²SCAN relaxed the cells to zero pressure, though a cube keeps a shear stress of about 1 GPa, and aged them: it put a vacancy (neutral, and +2) or a proton at each O, or a hydride beside each metal atom, relaxed, undid that and relaxed again, and kept any form that was over 0.04 eV lower with no O–O or metal–metal bond. A wider search can still find lower ones. A sputtered or ALD film isn't made so, and its structure may differ.", "known_errors": "At 34 sites r²SCAN's search was repeated with twice the effort and another seed. Of their 60 forms, 49 kept their energy within 0.05 eV. Seven came out lower, by up to 0.4 eV (about 30% of r²SCAN's gap), and four higher, by up to 0.75. Forms in five compositions were relaxed again in cells eight times as large, in r²SCAN at the lower cutoff and with no new search. Some bare vacancies then gave their electrons to the band, and fell by 0.4 to 1.5 eV (30% of r²SCAN's gap or more), so the small cell can hold forms that a film wouldn't. They were all three neutral ones whose filled level lay within 0.3 eV of the conduction edge, three of 13 from there to 0.7, and seven of nine at +1 within 0.6, but none of 13 deeper forms. With electrons kept at the defect, 39 levels moved by 0.05 eV (root mean square; 4% of that gap), and 81 formation energies by 0.06, but 20 others, in which more than five atoms move over 0.5 Å, by 0.18 (15%). At the same structures, 16 r²SCAN levels differed in VASP by 0.04 eV, and 40 formation energies by 0.07 (root mean squares; 3 and 5% of the gap). From each method's conduction edge, 29 levels lay on average 0.57 eV higher in r²SCAN than in the RPA with G₀W₀'s edge, and 0.40 higher in HSE06 (19 and 14% of G₀W₀'s gap). DD-PBE0's and HISS's differed from the RPA's by 2 and 5% of it (root mean squares), though their gaps are 17% wider. Where the ionised vacancy barely stays at its site, how far it settles depends on the search. ", "lab_check": "We found no measured thermodynamic level or formation energy of this defect in an amorphous film, so those and their trends with composition are unchecked. In crystalline ZnO, each method makes the vacancy deep, with no stable +1 charge, as is observed. Its filled level's depth there was 32% (1.0 eV) less than its absorption peak's energy in HSE06, which misses our bar of 0.8 eV, and 9 to 11% less in DD-PBE0 and HISS. With no bar set, 53 neutral vacancies' filled levels in amorphous InGaZnO₄ were compared with the mean optical depths of states in two sorts of transistor, which were put down to vacancies only by comparison with DFT. On average HSE06's were 17 and 31% too shallow, DD-PBE0's 36 and 13% too deep, and HISS's within 15%. HSE06's gap of amorphous InGaZnO₄ is 21% under measured ones, and DD-PBE0's and HISS's are 8 to 9% over.", "cell": {"atoms": "In24 Ga24 Zn24 O96", "side_Å": 12.8, "film's_density_g/cm³": 5.88}, "site": "cell 8, site 166 (In3), an O that was chosen at random, apart from its cell's others", "that_O_in_the_perfect_film": {"its_metals_(and_how_many_O_each_has)": "In at 1.99 Å (6 O), In at 2.09 Å (6 O), In at 2.15 Å (6 O)", "Bader_charge_e": -1.27, "electron's_potential_energy_over_the_mean_at_O_eV": 0.59, "atoms_within_3.5_Å_xyz": "O 0.00 0.00 0.00; In -1.51 -1.29 -0.16; In 1.46 0.74 -1.30; In -0.80 1.49 1.33; O 1.26 2.09 0.53; O -2.52 0.17 1.43; O 0.43 -2.87 0.19; Ga 2.21 0.86 1.70; O -0.04 0.37 -2.94; O 1.97 -1.06 2.13; O 0.64 1.07 2.87; O 3.12 0.35 0.10; O -1.71 2.67 -0.35; O -2.73 -0.32 -1.74; O -1.17 -2.40 -2.19; Ga 1.97 -2.63 1.19"}, "cell's_gap_eV": {"r²SCAN": 1.43, "HSE06": 2.55, "DD-PBE0": 3.5, "HISS": 3.5, "HSE06, relaxed": 2.6}, "calculated_static_permittivity_in_the_correction": 12.8, "charges": [{"charge": "+2", "starting_structures": "25, of which 1 went to another place or bonding", "film's_change": {"furthest_move": "O by 1.43 Å", "move_over_0.5_Å": "1 O and 1 Zn", "bonds_broken": "1 Ga–O and 3 Zn–O", "bonds_made": "1 In–O"}, "atoms_within_3.5_Å_xyz": "O -0.18 -0.17 -1.64; In -1.31 -1.37 -0.22; O 1.09 1.90 0.49; In 1.66 0.79 -1.36; In -0.85 1.59 1.47; O -2.11 -0.03 1.29; O 0.33 -2.74 0.30; O 1.83 -0.98 2.04; Ga 2.23 0.87 1.74; O -1.73 2.60 -0.35; O 3.17 0.44 0.12; O 0.65 1.15 2.95; O -2.82 -0.40 -1.70; Ga -1.41 -0.89 -3.04; Ga 1.94 -2.62 1.20", "formation_energy_eV": {"r²SCAN": 2.78, "HSE06": 3.03, "DD-PBE0": 3.88, "HISS": 4.15, "HSE06, relaxed": 3.09}, "of_which_the_images'_correction_in_r²SCAN_eV": 0.43}, {"charge": "+1", "starting_structures": "4, of which 3 gave electrons to the conduction band", "trapped_electrons": {"of_the_highest_filled_level": "In with 5 O has 26% (and gains 0.43 e), In with 5 O has 5% (and gains 0.12 e)", "closest_of_those_metals": "In–In at 3.26 Å, against 3.24 in the perfect film"}, "film's_change": {"furthest_move": "Zn by 0.52 Å", "move_over_0.5_Å": "1 Zn", "bonds_broken": "1 Zn–O"}, "trapped_electrons'_Kohn–Sham_level_eV": {"r²SCAN": -0.49, "HSE06": -0.97, "DD-PBE0": -1.79, "HISS": -1.47, "HSE06, relaxed": -1.06}, "formation_energy_eV": {"r²SCAN": 3.25, "HSE06": 3.31, "DD-PBE0": 3.78, "HISS": 4.15, "HSE06, relaxed": 3.35}, "of_which_the_images'_correction_in_r²SCAN_eV": 0.13}, {"charge": "0", "starting_structures": "33, of which 7 gave electrons to the conduction band", "trapped_electrons": {"of_the_highest_filled_level": "In with 3 O has 28% (and gains 0.89 e), In with 5 O has 8% (and gains 0.24 e)", "closest_of_those_metals": "In–In at 3.01 Å, against 3.24 in the perfect film"}, "film's_change": {"furthest_move": "O by 1.08 Å", "move_over_0.5_Å": "1 O, 1 In and 1 Zn", "bonds_broken": "2 In–O and 1 Zn–O", "bonds_made": "1 In–O"}, "atoms_within_3.5_Å_xyz": "In -0.98 -1.34 -0.09; In -0.89 1.35 1.27; O 1.13 1.89 0.38; In 1.67 0.87 -1.46; O -0.03 0.42 -2.77; Ga 2.22 0.82 1.68; O 0.52 -2.87 0.24; O 1.94 -1.07 2.07; O 0.63 1.04 2.78; O -1.71 2.62 -0.40; O 3.16 0.37 0.07; O -1.11 -2.34 -2.17; O -2.85 -0.24 -1.93", "trapped_electrons'_Kohn–Sham_level_eV": {"r²SCAN": -1.06, "HSE06": -1.72, "DD-PBE0": -2.57, "HISS": -2.32, "HSE06, relaxed": -1.8}, "formation_energy_eV": {"r²SCAN": 2.88, "HSE06": 2.57, "DD-PBE0": 2.61, "HISS": 2.88, "HSE06, relaxed": 2.58}}], "level_(+2/0)_from_the_conduction_edge_eV": {"r²SCAN": 0.05, "HSE06": -0.23, "DD-PBE0": -0.64, "HISS": -0.64, "HSE06, relaxed": -0.25}, "stable_charge_at_the_conduction_edge,_before_any_hop": {"r²SCAN": "+2", "HSE06": "0", "DD-PBE0": "0", "HISS": "0", "HSE06, relaxed": "0"}, "those_methods_agree_on_it": false, "levels_with_every_charge_at_the_chosen_site_eV": {"(+2/+1)": {"r²SCAN": 0.46, "HSE06": 0.28, "DD-PBE0": -0.11, "HISS": -0.01, "HSE06, relaxed": 0.26}, "(+1/0)": {"r²SCAN": -0.37, "HSE06": -0.73, "DD-PBE0": -1.17, "HISS": -1.27, "HSE06, relaxed": -0.77}}, "correlation_energy_U_there,_the_second_electron's_level_less_the_first's_eV": {"r²SCAN": -0.83, "HSE06": -1.01, "DD-PBE0": -1.06, "HISS": -1.26, "HSE06, relaxed": -1.03}, "notes": ["At charge +1, in r²SCAN, the highest filled level lies over the conduction edge or within 0.6 eV of it, so in a larger cell the band may take its electrons."], "note_on_the_runs": "A run of rough relaxations has up to four, with the time of all and the steps of the longest.", "run_times": ["rough r²SCAN relaxations of a search, in our DFT code, 28 runs (167 to 168 atoms): 64 to 838 s each on 8 vCPUs (AMD EPYC).", "relaxations with a learned potential, and not DFT, 2 runs (167 atoms): 5 to 8 s each on one shared H100.", "r²SCAN relaxation and single point, in our DFT code, 6 runs (167 to 168 atoms): 183 to 827 s each on 8 vCPUs (AMD EPYC).", "single points in HSE06, DD-PBE0, HISS, with the search for lower states, in our DFT code, 4 runs (167 to 168 atoms): 37 to 146 s each on one H200.", "HSE06 relaxation and single point, in our DFT code, 4 runs (167 to 168 atoms): 21 to 57 s each on one H200.", "rough r²SCAN relaxations of a search, in our DFT code (167 atoms): 350 s on 4 vCPUs (AMD EPYC).", "the molecule O₂ in each method, in our DFT code (2 atoms): 256 s on 8 vCPUs (AMD EPYC).", "r²SCAN force constants by finite differences, in our DFT code (168 atoms): 250 s on 8 vCPUs (AMD EPYC).", "single points in r²SCAN, HSE06, DD-PBE0, HISS, with the search for lower states, in our DFT code (168 atoms): 112 s on one H200.", "single points in HSE06, with the search for lower states, in our DFT code (168 atoms): 37 s on one H200."]}